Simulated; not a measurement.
{"formula": "Bi2CoTiO6", "space_group": "P2_1/c", "property": "relaxed structure and formation energy", "method": {"name": "r²SCAN+U (U = 2.3 eV on Co and 1.4 eV on Ti)", "program": "dft", "known_error": "On oxides and halides with a U in our tests, it missed measured formation enthalpies by 0.03 eV per atom and volumes by 1% on average. Its competing phases and elements may have used any of our builds. Put on one zero, their energies agreed within 0.13 meV per atom in nine of ten, but about one magnetic run in fifty ended in another state."}, "notes": ["A learned potential took the relaxation's first steps, and DFT finished it. No distortion of lower symmetry was looked for, except any that an order of spins or orbitals brings, so the crystal may be unstable against one.", "The values with spin–orbit coupling rest on a further run, with no atom moved and the spins started along c. All the others leave it out. In our tests on four compounds of Pb, formation energies lay 0.12 eV per atom below measured enthalpies on average without the coupling, and 0.03 below with it.", "The hull is built from a list of measured and predicted phases of these elements, in the same method. Most of those were relaxed by a learned potential and then loosely by DFT, which in a few left the potential's cell as it was.", "The energies of the metals with a U, and of O₂, F₂ and Cl₂, each have a shift that is fitted to measured formation enthalpies.", "A label such as O1 counts that element's sites, in the structure's order.", "The formation energy is relative to rhombohedral Bi, Co's fitted energy, Ti's fitted energy and O₂'s fitted energy.", "Our list of phases has no other structure of this formula, so none was compared.", "Its gap is called direct or indirect in the zone of the magnetic cell, which is twice as large as the crystal's primitive cell and folds its bands.", "In our tests on oxides, the gap in r²SCAN with a U missed measured ones by 0.5 eV on average, and was about as often too wide as too narrow.", "With spin–orbit coupling a gap in r²SCAN+U is usually too narrow, so it needn't be nearer the real one than the gap without.", "r²SCAN+U can choose the wrong magnetic order, or give one to a crystal that really has none."], "caution": "Some of these results are doubtful; see the notes after them.", "values": {"formation_energy_eV_per_atom": -1.916, "energy_above_hull_meV_per_atom": 35, "band_gap_eV": 2.48, "gap_is_direct": true, "least_direct_gap_eV": 2.48, "density_g_per_cm3": 8.47, "volume_Å3_per_atom": 12.17, "magnetic_order": "antiferromagnetic", "kind_of_order_is_decided_in_this_method": true, "net_moment_μB_per_formula_unit": 0.0, "formation_energy_with_spin_orbit_eV_per_atom": -1.816, "band_gap_with_spin_orbit_eV": 2.13, "dimensions_of_bonding": 3, "is_polar": false, "nearest_neighbours_Å": {"Ti–O": 1.98, "Co–O": 2.1, "Bi–O": 2.26}, "neighbours": {"Bi": "8 O at 2.26 to 2.75 Å [1 more O at 3.27 Å]", "Co": "6 O (2 at 2.10, 2 at 2.13 and 2 at 2.15 Å) [CoO₆ octahedron, angles 87 to 93°]", "Ti": "6 O at 1.98 Å [TiO₆ octahedron]", "O1": "1 Ti at 1.98 Å, 1 Co at 2.13 Å and 3 Bi (1 at 2.33, 1 at 2.67 and 1 at 2.71 Å)", "O2": "1 Ti at 1.98 Å, 1 Co at 2.15 Å and 3 Bi (1 at 2.34, 1 at 2.68 and 1 at 2.75 Å)", "O3": "1 Ti at 1.98 Å, 1 Co at 2.10 Å and 2 Bi at 2.26 and 2.46 Å"}, "shortest_distances_of_other_pairs_Å": {"Bi–Co": 3.22, "Bi–Ti": 3.24, "Bi–Bi": 3.88, "Co–Ti": 3.91}, "lowest_mixture_of_other_formulas": [{"formula": "Bi12TiO20", "space_group": "I23", "share_of_atoms": 0.412, "formation_energy_eV_per_atom": -1.561, "structure_is_from": "the Materials Project"}, {"formula": "Co2TiO4", "space_group": "P4_322", "share_of_atoms": 0.35, "formation_energy_eV_per_atom": -2.16, "structure_is_by_analogy": true}, {"formula": "Bi4Ti3O12", "space_group": "Aea2", "share_of_atoms": 0.237, "formation_energy_eV_per_atom": -2.321, "structure_is_from": "the Materials Project"}], "energy_above_that_mixture_meV_per_atom": 35}, "structure": {"cell": {"a": 5.443, "b": 5.721, "c": 9.48, "beta": 124.49}, "sites": [["Bi", "4e", 0.239, 0.0501, 0.7483], ["Co", "2a", 0, 0, 0], ["Ti", "2d", 0.5, 0, 0.5], ["O", "4e", 0.1549, 0.1849, 0.4547], ["O", "4e", 0.269, 0.7087, 0.4484], ["O", "4e", 0.3598, 0.033, 0.2571]], "relaxed_in": "r²SCAN+U (U = 2.3 eV on Co and 1.4 eV on Ti)", "before_relaxation": {"source": "a calculated one from the Open Quantum Materials Database", "space_group": "P2_1/c", "cell": {"a": 5.435, "b": 5.67, "c": 9.459, "beta": 124.63}, "sites": [["Bi", "4e", 0.238, 0.0542, 0.7492], ["Co", "2a", 0, 0, 0], ["Ti", "2d", 0.5, 0, 0.5], ["O", "4e", 0.1553, 0.1905, 0.4535], ["O", "4e", 0.2663, 0.7072, 0.45], ["O", "4e", 0.3557, 0.0295, 0.2554]]}}, "notes_on_the_results": {"notes": ["Through its 8 O, Bi shares faces with 1 Co and 1 Ti, edges with 4 Bi, 2 Co and 2 Ti, and corners with 6 Bi, 1 Co and 1 Ti. Through its 6 O, Co shares faces with 2 Bi, edges with 4 Bi, and corners with 2 Bi and 6 Ti. Through its 6 O, Ti shares faces with 2 Bi, edges with 4 Bi, and corners with 2 Bi and 6 Co.", "Occupations of the d shells' natural orbitals, out of 1 for each spin, with U = 2.3 eV on Co and 1.4 eV on Ti: Co, majority 1.00 × 3, 0.99 × 2 and minority 0.99 × 2, 0.12, 0.11, 0.04; Ti, 0.29 × 2, 0.17 × 2, 0.16 in both spins.", "The electrons with a U may settle in several states, and this is the lowest that a search found in this cell.", "Its band edges weren't searched for again with spin–orbit coupling, so its gap with that may be too wide."]}, "run_times": {"relaxation_and_ground_state": ["The learned potential PET-OMat, first guess at the structure, which DFT may not use (20 atoms): 11 s on 4 vCPUs (AMD EPYC).", "r²SCAN+U single point, 9 runs (20 atoms): from 12 s (24 k-points, light settings) to 38 s (36 k-points, spin-polarised) on 4 vCPUs, summing to 3.4 min.", "r²SCAN+U single point, 10 runs (spin-polarised): from 11 s (40 atoms, 12 k-points, light settings) to 67 s (40 atoms, 80 k-points) on 16 vCPUs (AMD EPYC), summing to 3.6 min.", "r²SCAN+U search for the lowest filling of the orbitals, 2 runs (spin-polarised, light settings): 78 s (40 atoms, 9 k-points) and 6.8 min (20 atoms, 12 k-points) on 4 vCPUs (Intel Xeon).", "r²SCAN+U relaxation (20 atoms, 36 k-points, spin-polarised, 8 steps): 22 s on 16 vCPUs (AMD EPYC).", "r²SCAN+U single point with band energies, 3 runs (40 atoms, spin-polarised): from 18 s (18 k-points, bands at 11 k-points) to 81 s (80 k-points, bands at 61 k-points) on 16 vCPUs (AMD EPYC), summing to 2.4 min.", "r²SCAN+U+SOC single point with band energies (40 atoms, 18 k-points, bands at 11 k-points): 52 s on 16 vCPUs (AMD EPYC).", "Together these used 2.7 vCPU-hours."]}}